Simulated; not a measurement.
{"formula": "Rb4Mg3MnF12", "space_group": "Im-3m", "property": "a calculation that gave no result", "of": {"calculation": "magnetocrystalline anisotropy", "settings": {"functional": "r2SCAN", "self-consistent": false}}, "method": {"name": "magnetocrystalline anisotropy, for the crystal as relaxed in r²SCAN+U (U = 1.7 eV on Mn)", "program": "dft"}, "notes": ["The remaining notes are on the crystal's structure and ground state.", "In our tests on five chlorides and bromides, the gap in r²SCAN with a U was up to 1.5 eV too narrow. We have tested no fluoride, whose gap may be several eV too narrow.", "r²SCAN+U can choose the wrong magnetic order, or give one to a crystal that really has none."], "caution": "The crystal's structure or ground state is in some doubt; see the notes after the results.", "structure": {"cell": {"a": 8.209}, "sites": [["Rb", "8c", 0.25, 0.25, 0.25], ["Mg", "6b", 0, 0.5, 0.5], ["Mn", "2a", 0, 0, 0], ["F", "12d", 0.25, 0, 0.5], ["F", "12e", 0.2586, 0, 0]], "relaxed_in": "r²SCAN+U (U = 1.7 eV on Mn)", "starting_structure": "a calculated one from the Alexandria database"}, "ground_state": {"method": "r²SCAN+U", "program": "dft", "energy_above_hull_meV_per_atom": 2, "magnetic_order": "ferromagnetic", "kind_of_order_is_decided_in_this_method": false}, "notes_on_the_results": {"notes": ["It gave no orbital moments. Spin–orbit coupling is added to the collinear state by second variation. In r²SCAN the spin moments within atomic spheres are Mn 4.25, F2 0.03 μB. This calculation leaves out the U, so its moments and gap differ from the ground state's. The net spin moment gives μ₀M = 0.21 T. Without spin–orbit coupling, and on a rough k-mesh, the gap is about 4.4 eV. The crystal and its order are cubic, so to second order in the coupling no direction is favoured. The fourth-order constant that is left isn't calculated. Orbital moments within atomic spheres are all under 0.002 μB. The finest k-mesh has 32 points, with 154 empty bands and a smearing of 0.05 eV.", "The remaining notes are on the crystal's structure and ground state.", "The magnetic order is undecided, since the lowest states are too close to rank with confidence. The spins lie 7.1 Å or more apart and hardly couple, so they would be paramagnetic at all but the lowest temperatures.", "The gap depends on the order: in r²SCAN+U and on the same k-points, another state, with opposed spins and no net moment, has a gap that is 0.16 eV wider."]}, "run_times": {"this_calculation": ["r²SCAN single point with force-theorem magnetic anisotropy (20 atoms, 32 k-points, spin-polarised): 64 s on 4 vCPUs (Intel Xeon)."]}}